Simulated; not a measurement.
{"formula": "Sc3ZrS4", "space_group": "P2/c", "property": "relaxed structure and formation energy", "method": {"name": "r²SCAN", "program": "dft", "known_error": "On compounds other than oxides and halides in our tests, it missed measured formation enthalpies by 0.06 eV per atom and volumes by 1.6% on average. Its competing phases and elements may have used any of our builds. Put on one zero, their energies agreed within 0.13 meV per atom in nine of ten, but about one magnetic run in fifty ended in another state."}, "notes": ["A learned potential took the relaxation's first steps, and DFT finished it. No distortion of lower symmetry was looked for, except any that an order of spins or orbitals brings, so the crystal may be unstable against one.", "The hull is built from a list of measured and predicted phases of these elements, in the same method. Most of those were relaxed by a learned potential and then loosely by DFT, which in a few left the potential's cell as it was.", "In our tests the cohesive energies of 22 transition metals missed by 0.4 eV per atom on average, and a compound carries its elements' errors in proportion.", "The states at the Fermi level are averaged over about 0.1 eV.", "A label such as Sc1 counts that element's sites, in the structure's order.", "The formation energy is relative to hcp Sc (ferromagnetic in r²SCAN, unlike the real metal; the moments lower that metal by about 40 meV per Sc atom), ω-Zr (lower in r²SCAN than its usual form) and orthorhombic S₈.", "Our list of phases has no other structure of this formula, so none was compared."], "structure": {"cell": {"a": 6.405, "b": 7.379, "c": 6.364, "beta": 109.33}, "sites": [["Sc", "2e", 0, 0.1167, 0.25], ["Sc", "2e", 0, 0.6279, 0.25], ["Sc", "2f", 0.5, 0.3622, 0.25], ["Zr", "2f", 0.5, 0.892, 0.25], ["S", "4g", 0.2419, 0.1301, 0.9964], ["S", "4g", 0.252, 0.3759, 0.501]], "relaxed_in": "r²SCAN", "before_relaxation": {"source": "a calculated one from the Alexandria database", "space_group": "P2/c", "cell": {"a": 6.419, "b": 7.392, "c": 6.387, "beta": 109.45}, "sites": [["Sc", "2e", 0, 0.1167, 0.25], ["Sc", "2e", 0, 0.6284, 0.25], ["Sc", "2f", 0.5, 0.3605, 0.25], ["Zr", "2f", 0.5, 0.8914, 0.25], ["S", "4g", 0.2413, 0.1303, 0.996], ["S", "4g", 0.2521, 0.3766, 0.501]]}}, "values": {"formation_energy_eV_per_atom": -1.975, "energy_above_hull_meV_per_atom": 82, "cohesive_energy_eV_per_atom": 5.67, "band_gap_eV": 0.0, "states_at_fermi_level_per_eV_per_atom": 0.51, "unenhanced_sommerfeld_coefficient_mJ_per_K2_per_mol_of_atoms": 1.2, "density_g_per_cm3": 4.15, "volume_Å3_per_atom": 17.74, "magnetic_order": "none", "dimensions_of_bonding": 3, "is_polar": false, "nearest_neighbours_Å": {"Sc–S": 2.54, "Zr–S": 2.58}, "neighbours": {"Sc1": "6 S (2 at 2.56, 2 at 2.58 and 2 at 2.67 Å), 4 Zr (2 at 3.61 and 2 at 3.69 Å) and 8 Sc at 3.61 to 3.77 Å [ScS₆ octahedron]", "Sc2": "6 S (2 at 2.54, 2 at 2.61 and 2 at 2.63 Å), 10 Sc at 3.61 to 3.77 Å and 2 Zr at 3.75 Å [ScS₆ octahedron]", "Sc3": "6 S (2 at 2.55, 2 at 2.60 and 2 at 2.67 Å), 3 Zr (1 at 3.47 and 2 at 3.69 Å) and 8 Sc at 3.68 to 3.78 Å [ScS₆ octahedron, angles 87 to 96°]", "Zr": "6 S (2 at 2.58, 2 at 2.63 and 2 at 2.70 Å), 9 Sc at 3.47 to 3.75 Å and 2 Zr at 3.56 Å [ZrS₆ octahedron, angles 86 to 94°]", "S1": "4 Sc at 2.54 to 2.58 Å and 2 Zr at 2.58 and 2.63 Å", "S2": "5 Sc at 2.60 to 2.67 Å and 1 Zr at 2.70 Å"}, "lowest_mixture_of_other_formulas": [{"formula": "ScS", "space_group": "P6_3/mmc", "share_of_atoms": 0.75, "formation_energy_eV_per_atom": -2.123, "structure_is_by_analogy": true}, {"formula": "ZrS", "space_group": "P-6m2", "share_of_atoms": 0.25, "formation_energy_eV_per_atom": -1.859, "structure_is_by_analogy": true}], "energy_above_that_mixture_meV_per_atom": 82}, "notes_on_the_results": {"notes": ["Through its 6 S, Sc1 shares edges with 8 Sc and 4 Zr, and corners with 4 Sc (Sc–S–Sc 177 to 179°) and 2 Zr. Through its 6 S, Sc2 shares edges with 10 Sc and 2 Zr, and corners with 2 Sc (Sc–S–Sc 177°) and 4 Zr. Through its 6 S, Sc3 shares edges with 8 Sc and 4 Zr, and corners with 6 Sc (Sc–S–Sc 177 to 179°). Through its 6 S, Zr shares edges with 10 Sc and 2 Zr, and corners with 6 Sc.", "No lower state came from starting with parallel or opposed spins."]}, "run_times": {"relaxation_and_ground_state": ["The learned potential PET-MAD, first guess at the structure, which DFT may not use (16 atoms): 19 s on 4 vCPUs (AMD EPYC).", "r²SCAN single point, 2 runs (16 atoms): 16 s (120 k-points, light settings) and 18 s (36 k-points, spin-polarised) on 4 vCPUs (AMD EPYC).", "r²SCAN single point, 10 runs (16 atoms): from 8 s to 15 s (both of those: 120 k-points, spin-polarised, light settings) on 16 vCPUs (AMD EPYC), summing to 1.9 min.", "r²SCAN relaxation, 2 runs (16 atoms, 4 steps): 13 s (128 k-points) and 21 s (300 k-points) on 16 vCPUs (AMD EPYC).", "r²SCAN single point with band energies (16 atoms, 160 k-points, bands at 256 k-points): 20 s on 16 vCPUs (AMD EPYC).", "Together these used 48 vCPU-minutes."]}}